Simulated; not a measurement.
{"formula": "Ag4Sn", "space_group": "I4/m", "property": "orbital make-up of the electronic states", "method": {"name": "r²SCAN, with Löwdin's projections of the states", "program": "our DFT code", "known_error": "In our tests on 61 crystals, our DFT code and VASP agreed within 0.05 eV on a centre and 1 point on a share nine times in ten, but another choice of orbitals often changes a share by 10 to 60% of itself, and typically moves a centre by 0.1 eV, or by 0.3 for an early metal's d and 0.7 for a metal's p."}, "notes": ["Our DFT code projects the states on free atoms' orbitals, made orthogonal by Löwdin's method, and our own script averages over energy, so counts and shares are approximate.", "A shell's centre is the mean energy of the middle 80% of its filled states, over all its element's atoms, and its marks are the means around their 10% and 90% points. Its count includes its share of the bonds, so a formally empty shell has one too.", "Energies are from the Fermi level, and states are counted down to −12 eV, or −17 for Sn 5s and Sn 5p. A shell may have gaps between its marks, so its centre is a mean and needn't be a level. Weight in a distant band can pull a mark far out, and the centre too.", "Densities of states are of both spins, and are converged to about 5%, except beside narrow peaks and in dips. Those at the Fermi level are averaged over about 0.1 eV, so beside a steep edge they take in its tail.", "The rest of the states lies in shells that aren't named, such as most elements' outer s, or in no orbital, as between the atoms. Most metals' empty p shells aren't projected on, so their neighbours' counts and shares take in part of that weight.", "These states are calculated without spin–orbit coupling, which would split Sn 5p.", "The remaining notes are on the crystal's structure and ground state.", "r²SCAN puts grey tin, the reference for Sn, about 0.1 eV per atom too far below white tin, the metal (against the real difference in Mehl et al., arXiv:2010.07168). So a metal's formation energy can be about 0.1 eV too high for each Sn atom, as our fit to measured intermetallics also finds, with a wide scatter. That changes its energy above the hull only where elemental Sn is a competing phase."], "values": {"filled_shells": {"Ag 4d": {"electrons_per_atom": 9.8, "centre_eV": -5.06, "lower_mark_eV": -6.3, "upper_mark_eV": -3.8}, "Sn 5s": {"electrons_per_atom": 1.6, "centre_eV": -7.59, "lower_mark_eV": -9.5, "upper_mark_eV": -1.8}, "Sn 5p": {"electrons_per_atom": 3.3, "centre_eV": -3.39, "lower_mark_eV": -6.5, "upper_mark_eV": -0.5}}, "states_at_the_fermi_level_per_eV_per_atom": 0.26, "mean_states_per_eV_per_atom_in_ranges_from_the_fermi_level": {"−1.5 to 0 eV": 0.29, "−0.3 to 0 eV": 0.27, "0 to 0.3 eV": 0.26, "0 to 1.5 eV": 0.27}, "shares_at_the_fermi_level_percent": {"Sn 5p": 43, "Ag 4d": 14, "Sn 5s": 4, "the rest": 38}, "states_at_the_fermi_level_per_eV_per_atom_of_its_element": {"Ag 4d": 0.045, "Sn 5s": 0.056, "Sn 5p": 0.57}}, "structure": {"cell": {"a": 6.59, "c": 4.253}, "sites": [["Ag", "8h", 0.1955, 0.3981, 0], ["Sn", "2a", 0, 0, 0]], "relaxed_in": "r²SCAN", "starting_structure": "a calculated one, made by putting other elements into a structure from the Materials Project or the Crystallography Open Database and relaxing it with the learned potential PET-OMat"}, "ground_state": {"method": "r²SCAN", "program": "our DFT code", "energy_above_hull_meV_per_atom": 26, "magnetic_order": "none"}, "notes_on_the_results": {"notes": ["Within 1.5 eV of the Fermi level the density of states, per eV and atom and averaged over about 0.1 eV, is highest (0.31) at the lower end of that range. Within 1.5 eV of the Fermi level it is lowest (0.25) at +0.45 eV."]}, "run_times": {"this_property": ["Our DFT code, r²SCAN single point with density of states (5 atoms, 10×10×10 k-mesh, 18×18×18 k-mesh for the density of states): 15 s on 16 vCPUs (AMD EPYC)."]}}